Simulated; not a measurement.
{"formula": "C21H17N", "space_group": "P-1", "property": "electric field gradients and quadrupole couplings", "method": {"name": "r²SCAN+rVV10", "program": "dft", "known_error": "In our tests on 74 crystals, 83 quadrupole couplings of various elements lay typically 10% from the measured ones, and within 25% four times in five, though small ones can be far off."}, "notes": ["The gradients are for atoms at rest. Vzz is the tensor's principal value of largest size. A coupling is the size of eQVzz/h, for the isotope's tabulated quadrupole moment Q (Stone, IAEA, INDC(NDS)-0833, 2021). A site's number counts its element's sites in the structure's order.", "Our tests had no ²H, and no ¹⁴N in a molecule. Where water or a CH₃, NH₃ or NH₄ group turns, a measured coupling is an average, and can be far smaller.", "The remaining notes are on the crystal's structure and ground state.", "In a crystal of molecules, the gap in r²SCAN+rVV10 was typically 35 to 45% narrower than by G₀W₀ in our tests."], "caution": "Some of these results are doubtful; see the notes after them.", "values": {"sites": {"C1": {"Vzz_1e21_V_per_m2": 2.84, "asymmetry": 0.3}, "C2": {"Vzz_1e21_V_per_m2": 2.21, "asymmetry": 0.49}, "C3": {"Vzz_1e21_V_per_m2": 0.48, "asymmetry": 0.37}, "C4": {"Vzz_1e21_V_per_m2": 1.88, "asymmetry": 0.28}, "C5": {"Vzz_1e21_V_per_m2": 0.6, "asymmetry": 0.82}, "C6": {"Vzz_1e21_V_per_m2": 2.7, "asymmetry": 0.22}, "C7": {"Vzz_1e21_V_per_m2": 2.65, "asymmetry": 0.12}, "C8": {"Vzz_1e21_V_per_m2": 3.09, "asymmetry": 0.09}, "C9": {"Vzz_1e21_V_per_m2": -2.58, "asymmetry": 0.66}, "C10": {"Vzz_1e21_V_per_m2": 1.95, "asymmetry": 0.28}, "C11": {"Vzz_1e21_V_per_m2": 2.64, "asymmetry": 0.16}, "C12": {"Vzz_1e21_V_per_m2": 3.36, "asymmetry": 0.04}, "C13": {"Vzz_1e21_V_per_m2": 2.87, "asymmetry": 0.37}, "C14": {"Vzz_1e21_V_per_m2": 2.78, "asymmetry": 0.09}, "C15": {"Vzz_1e21_V_per_m2": 2.94, "asymmetry": 0.37}, "C16": {"Vzz_1e21_V_per_m2": 3.18, "asymmetry": 0.2}, "C17": {"Vzz_1e21_V_per_m2": 2.49, "asymmetry": 0.42}, "C18": {"Vzz_1e21_V_per_m2": 3.1, "asymmetry": 0.06}, "C19": {"Vzz_1e21_V_per_m2": 2.86, "asymmetry": 0.08}, "C20": {"Vzz_1e21_V_per_m2": 3.34, "asymmetry": 0.1}, "C21": {"Vzz_1e21_V_per_m2": 2.24, "asymmetry": 0.57}, "H1": {"Vzz_1e21_V_per_m2": 2.82, "asymmetry": 0.03, "isotope": "2H", "quadrupole_coupling_size_MHz": 0.195, "highest_NQR_line_MHz": 0.147}, "H2": {"Vzz_1e21_V_per_m2": 2.94, "asymmetry": 0.08, "isotope": "2H", "quadrupole_coupling_size_MHz": 0.203, "highest_NQR_line_MHz": 0.157}, "H3": {"Vzz_1e21_V_per_m2": 2.8, "asymmetry": 0.04, "isotope": "2H", "quadrupole_coupling_size_MHz": 0.193, "highest_NQR_line_MHz": 0.147}, "H4": {"Vzz_1e21_V_per_m2": 2.86, "asymmetry": 0.07, "isotope": "2H", "quadrupole_coupling_size_MHz": 0.198, "highest_NQR_line_MHz": 0.152}, "H5": {"Vzz_1e21_V_per_m2": 2.89, "asymmetry": 0.06, "isotope": "2H", "quadrupole_coupling_size_MHz": 0.2, "highest_NQR_line_MHz": 0.153}, "H6": {"Vzz_1e21_V_per_m2": 2.76, "asymmetry": 0.03, "isotope": "2H", "quadrupole_coupling_size_MHz": 0.191, "highest_NQR_line_MHz": 0.144}, "H7": {"Vzz_1e21_V_per_m2": 2.82, "asymmetry": 0.04, "isotope": "2H", "quadrupole_coupling_size_MHz": 0.195, "highest_NQR_line_MHz": 0.148}, "H8": {"Vzz_1e21_V_per_m2": 2.88, "asymmetry": 0.07, "isotope": "2H", "quadrupole_coupling_size_MHz": 0.199, "highest_NQR_line_MHz": 0.153}, "H9": {"Vzz_1e21_V_per_m2": 2.75, "asymmetry": 0.01, "isotope": "2H", "quadrupole_coupling_size_MHz": 0.19, "highest_NQR_line_MHz": 0.143}, "H10": {"Vzz_1e21_V_per_m2": 2.86, "asymmetry": 0.07, "isotope": "2H", "quadrupole_coupling_size_MHz": 0.197, "highest_NQR_line_MHz": 0.151}, "H11": {"Vzz_1e21_V_per_m2": 2.75, "asymmetry": 0.02, "isotope": "2H", "quadrupole_coupling_size_MHz": 0.19, "highest_NQR_line_MHz": 0.143}, "H12": {"Vzz_1e21_V_per_m2": 2.91, "asymmetry": 0.06, "isotope": "2H", "quadrupole_coupling_size_MHz": 0.201, "highest_NQR_line_MHz": 0.153}, "H13": {"Vzz_1e21_V_per_m2": 2.91, "asymmetry": 0.06, "isotope": "2H", "quadrupole_coupling_size_MHz": 0.201, "highest_NQR_line_MHz": 0.154}, "H14": {"Vzz_1e21_V_per_m2": 2.93, "asymmetry": 0.08, "isotope": "2H", "quadrupole_coupling_size_MHz": 0.202, "highest_NQR_line_MHz": 0.156}, "H15": {"Vzz_1e21_V_per_m2": 2.86, "asymmetry": 0.05, "isotope": "2H", "quadrupole_coupling_size_MHz": 0.198, "highest_NQR_line_MHz": 0.151}, "H16": {"Vzz_1e21_V_per_m2": 2.9, "asymmetry": 0.04, "isotope": "2H", "quadrupole_coupling_size_MHz": 0.2, "highest_NQR_line_MHz": 0.152}, "H17": {"Vzz_1e21_V_per_m2": 2.87, "asymmetry": 0.06, "isotope": "2H", "quadrupole_coupling_size_MHz": 0.198, "highest_NQR_line_MHz": 0.152}, "N": {"Vzz_1e21_V_per_m2": -8.31, "asymmetry": 0.17, "Vzz_axis": "at 57° to its shortest bond (to C)", "isotope": "14N", "quadrupole_coupling_size_MHz": 4.11, "highest_NQR_line_MHz": 3.26}}}, "structure": {"cell": {"a": 8.391, "b": 8.765, "c": 10.205, "alpha": 79.03, "beta": 79.49, "gamma": 89.39}, "sites": [["C", "2i", 0.0094, 0.2361, 0.4879], ["C", "2i", 0.0269, 0.7378, 0.6436], ["C", "2i", 0.0818, 0.365, 0.2415], ["C", "2i", 0.0909, 0.8628, 0.4076], ["C", "2i", 0.1569, 0.3103, 0.5153], ["C", "2i", 0.1616, 0.814, 0.6655], ["C", "2i", 0.2005, 0.9283, 0.0258], ["C", "2i", 0.2045, 0.7678, 0.0704], ["C", "2i", 0.2282, 0.9349, 0.4299], ["C", "2i", 0.2623, 0.9119, 0.5607], ["C", "2i", 0.2596, 0.2911, 0.8726], ["C", "2i", 0.3116, 0.434, 0.7905], ["C", "2i", 0.3205, 0.9984, 0.9201], ["C", "2i", 0.3261, 0.6798, 0.0108], ["C", "2i", 0.3474, 0.1607, 0.8505], ["C", "2i", 0.4472, 0.9866, 0.2498], ["C", "2i", 0.4435, 0.9097, 0.8606], ["C", "2i", 0.4473, 0.7507, 0.9048], ["C", "2i", 0.4492, 0.4462, 0.6892], ["C", "2i", 0.4618, 0.6848, 0.3333], ["C", "2i", 0.4865, 0.1719, 0.7476], ["H", "2i", 0.0265, 0.3908, 0.151], ["H", "2i", 0.0609, 0.8866, 0.3069], ["H", "2i", 0.1105, 0.4749, 0.2688], ["H", "2i", 0.1061, 0.9961, 0.0736], ["H", "2i", 0.1121, 0.7109, 0.1533], ["H", "2i", 0.1503, 0.4374, 0.4971], ["H", "2i", 0.1723, 0.2705, 0.6199], ["H", "2i", 0.1527, 0.2822, 0.9518], ["H", "2i", 0.1969, 0.3081, 0.2154], ["H", "2i", 0.1883, 0.7975, 0.7674], ["H", "2i", 0.2656, 0.2813, 0.4483], ["H", "2i", 0.2444, 0.5374, 0.8046], ["H", "2i", 0.3265, 0.5553, 0.0473], ["H", "2i", 0.3667, 0.9705, 0.5792], ["H", "2i", 0.3552, 0.6738, 0.4124], ["H", "2i", 0.4589, 0.3171, 0.1434], ["H", "2i", 0.4868, 0.5589, 0.6265], ["N", "2i", 0.3258, 0.037, 0.3233]], "relaxed_in": "r²SCAN+rVV10", "starting_structure": "a measured one from the Crystallography Open Database"}, "ground_state": {"method": "r²SCAN+rVV10", "program": "dft", "energy_above_hull_meV_per_atom": 158, "magnetic_order": "none"}, "notes_on_the_results": {"notes": ["By Löwdin's projections, N's p orbital along the axis of Vzz holds 1.58 electrons, and the two across it 1.15 each on average. These counts move charge from anions to cations, so they compare only between sites with like neighbours, and to about 0.03 electron. In our tests such counts followed large changes of a gradient, but not always those of about 10%.", "Where the asymmetry is near 1, Vzz's sign and axis say little."]}, "run_times": {"this_property": ["r²SCAN+rVV10 single point with electric field gradients (78 atoms, 60 k-points): 42 s on 16 vCPUs (AMD EPYC).", "r²SCAN+rVV10 single point (78 atoms, 60 k-points): 57 s on 16 vCPUs (AMD EPYC).", "Together these used 26 vCPU-minutes."]}}